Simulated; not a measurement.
{"formula": "Y6IrSe3S2", "space_group": "C2/m", "property": "Mössbauer parameters", "of": {"nucleus": "193Ir"}, "method": {"name": "r²SCAN", "program": "dft", "known_error": "These runs use's own PAW data, which differ from the ground state's."}, "notes": ["Spin–orbit coupling is left out, which can move the gradients at and beside Ir. In our tests it moved some heavy elements' by next to nothing, and Bi's in Bi₂Se₃ by over half."], "structure": {"cell": {"a": 17.768, "b": 3.979, "c": 8.154, "beta": 103.82}, "sites": [["Y", "4i", 0.1608, 0, 0.0907], ["Y", "4i", 0.1694, 0, 0.5712], ["Y", "4i", 0.4978, 0, 0.7706], ["Ir", "2a", 0, 0, 0], ["Se", "2c", 0, 0, 0.5], ["Se", "4i", 0.3293, 0, 0.1707], ["S", "4i", 0.3303, 0, 0.6623]], "relaxed_in": "r²SCAN", "starting_structure": "a calculated one from the Alexandria database"}, "values": {"sites": {"Ir": {"isomer_shift_mm_per_s": 3.35, "quadrupole_splitting_mm_per_s": -4.63, "Vzz_1e21_V_per_m2": -29.6, "asymmetry": 0.3, "Vzz_axis": "towards a neighbouring Y"}}}, "ground_state": {"method": "r²SCAN", "program": "dft", "energy_above_hull_meV_per_atom": 18, "magnetic_order": "none"}, "notes_on_the_results": {"notes": ["The parameters are for atoms at rest. Velocities are for the γ ray of 73 keV. The splitting has the sign of eQVzz, for the ground level's tabulated quadrupole moment Q of +751 mb (Stone, IAEA, INDC(NDS)-0833, 2021).", "By Löwdin's projections in the DFT code, Ir's d orbitals hold 8.18 electrons, and dxy + dx²−y² − (dxz + dyz)/2 − dz² is +0.06, with z along the axis of Vzz. These counts move charge from anions to cations, so they compare only between sites with like neighbours, and to about 0.03 electron. A positive imbalance makes Vzz more positive, but uneven p orbitals, which aren't counted, often outweigh it.", "The isomer shift is against Ir metal, from the density at the nucleus by a straight line that is fitted to the measured shifts of 7 sites. So few sites make the known error itself unsure, and five of them are complex ions, which we calculated in salts of our own choice."]}, "run_times": {"this_property": ["r²SCAN single point with electric field gradients (12 atoms, 756 k-points): 2.1 min on 4 vCPUs (Intel Xeon).", "r²SCAN single point with electric field gradients on a coarser k-mesh as a check (12 atoms, 405 k-points): 2.2 min on 4 vCPUs (Intel Xeon).", "r²SCAN single point (12 atoms, 405 k-points): 23 s on 16 vCPUs (AMD EPYC).", "Together these used 24 vCPU-minutes."]}}